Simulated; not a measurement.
{"formula": "Li", "space_group": "Im-3m", "property": "plasma frequency and Fermi velocity", "method": {"name": "r²SCAN", "program": "The DFT code and BoltzTraP2 26.3.1", "known_error": "In our tests on 28 metals, its plasma frequencies missed the measured ones by 13% in the median and were mostly too high, most of all in the magnets Fe and FeSn, at 1.7 and 2.6 times the measured."}, "notes": ["BoltzTraP2 interpolated the bands from 328 irreducible k-points. The sums over the Fermi surface are at 300 K, without spin–orbit coupling. The plasma frequency is Drude's, unscreened. All electrons are taken to have one mean free path λ, which isn't calculated. Correlations that make electrons heavier are left out."], "structure": {"cell": {"a": 3.477}, "sites": [["Li", "2a", 0, 0, 0]], "relaxed_in": "r²SCAN", "starting_structure": "a measured one from the Crystallography Open Database"}, "values": {"plasma_frequency_eV": 6.96, "rms_fermi_velocity_1e5_m_per_s": 9.5, "resistivity_times_mean_free_path_1e-16_ohm_m2": 9.65}, "measured": ["The measured plasma energy is 6.4 eV, by fitting optical data (quoted by Prandini et al., arXiv:1906.06942, 2019).", "Measured: plasma energy 6.4 eV (Drude fit to optical data)."], "ground_state": {"method": "r²SCAN", "program": "dft", "energy_above_hull_meV_per_atom": 0, "magnetic_order": "none"}, "notes_on_the_results": {"notes": ["On their own k-mesh, these sums have 0.43 states per eV and atom at the Fermi level."]}, "run_times": {"this_property": ["r²SCAN single point with band energies, 3 runs (1 atom, 13×13×13 k-mesh): from 5 s (bands at 120 k-points) to 7 s (bands at 320 k-points) on 4 vCPUs (AMD EPYC), summing to 18 s.", "BoltzTraP2, band interpolation and Boltzmann transport, 2 runs (1 atom, 1 band): 5 s (120 irreducible k-points) and 5 s (328 irreducible k-points) on 4 vCPUs (AMD EPYC).", "Together these used 1.9 vCPU-minutes."]}}